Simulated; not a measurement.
{"stack_from_the_bottom_up": "Si-terminated NiSi2(111) | about 15 O atoms per nm² | Si-terminated NiSi2(111)", "subject": "The electrical resistance and the adhesion of a join that holds foreign atoms, such as an etch, a precursor or the air leaves, as at the floor of a via in a chip's wiring.", "series": ["Conductors on both sides of about 15 O atoms per nm² (what changes is the conductor)", "O between two crystals of Si-terminated NiSi2(111) (what changes is its amount)"], "method": {"structure": "Plane-wave PAW r²SCAN in our DFT code, at 0 K, with a smooth cutoff centred on 540 eV and no spin–orbit coupling. The slab has 138 atoms and 63 Å², with vacuum beyond it and a dipole correction. Its crystals share one plane lattice, at which each bulk was relaxed along the normal. Each lead's outer planes keep that bulk's spacing, and the upper ones move as one block. The rest was relaxed with 14 k-points in the plane and 0.2 eV of Gaussian smearing, without spin.", "search": "The learned potentials PET-MAD-XS and PET-MAD proposed forms, in 3,240 relaxations and short anneals. Those varied each crystal's translation and twin, the foreign atoms' places, those of a compound's unlike atoms, and the number of each lead's atoms at its face (by whole formula units), which come from or go to its bulk. The first, independent searches ended 0.13, 0.22, 0.23 and 0.23 J/m² over PET-MAD's lowest, and others went on from their forms, so a lower one may well exist. r²SCAN relaxed 13 forms, and the lowest that kept both leads' crystals whole is given. The faces, their orientation and the repeat were chosen, and the foreign atoms were kept at the join and from forming a gas's molecules, so their loss wasn't tried.", "resistance": "Landauer transmission at zero bias between two semi-infinite perfect crystals, from plane-wave PAW DFT in our DFT code, in r²SCAN, PBEsol and LAK (the meta-GGA of Lebeda, Aschebrock and Kümmel), all on one structure. The junction's potential comes from a slab of 228 atoms, with about 15 Å or more of each crystal, k-points that span 38 Å or more, a Gaussian smearing of 0.1 eV and no search for lower electronic states. Each crystal's potential comes from a bulk run of its own. The plane waves fade out smoothly around 540 eV in r²SCAN, 510 eV in PBEsol and 570 eV in LAK. The conductance per area, G, is averaged over the electrons' energies at 300 K, with the atoms at rest, and is summed over 82 inequivalent k-points in r²SCAN, on a fixed mesh of 16×10. With G₁ and G₂ the perfect crystals' ballistic conductances, the specific resistance is 1/G − (1/G₁ + 1/G₂)/2, a formula that takes the arriving electrons' directions to be randomised. 1 fΩ m² is 10⁻¹⁵ Ω m².", "adhesion": "The work of separation is the least that was found for a cut at the join, with the foreign atoms free to take any place on either face, so a fast crack may need more. The leads' atoms only relax after each such move, though that can rebuild a face. None comes from or goes to the bulk on parting, so the faces keep any vacancies of the join. The potentials relaxed 683 partings, and r²SCAN their best 6. Those came from two independent searches, whose works differed by 0.11 J/m² (13.8%). They tried other places for the foreign atoms only in cuts that ran among them or within about a plane of the nearest, though then from any depth, and only relaxed the other cuts. Each half keeps the stack's plane lattice, and was shaken and relaxed by r²SCAN, with no other search for reconstructions. The energies are single points with 28 k-points and 0.15 eV of smearing, extrapolated to none, each with a search for lower electronic states, which tries other magnetic orders in r²SCAN only. PBEsol and RPBE use r²SCAN's structures, scaled evenly to their own mean volume of the two leads."}, "checks_and_errors": {"resistance": "This method missed its lab check. On sharp joins of 27 pairs of elemental metals, the main method differed from the resistances measured in cold, mostly sputtered multilayers by a factor of 1.8 on average, with 16 too high, and several off by over threefold. A magnet counted by a quarter of the sum of its two spins' resistances. Without the 4 pairs that mix most in those samples the mean factor was 1.6. Where two pairs' measurements differ by over 75%, it ordered them rightly 83% of the time. Through a layer of h-BN it was many orders of magnitude under the one measurement, whose transferred sheet may not have been in clean contact. We found no usable measurement for a conducting liner, a residue or a compound's join. As a second code, SIESTA with TBtrans repeated 88 of our smaller junctions in PBEsol, on the same structures and by the same formula. Of those, 53 had a liner or residue, and 81 were drawn at random. It gave no result on 2 more. It hadn't finished 2 more. Our DFT code's whole resistance differed from SIESTA's by a median 1.9%, and by at most 17%.", "adhesion": "Works of adhesion missed our lab check, on 12 similar pairs, nearly all with Cu. Clean cells at 0 K differed from the measurements, most of which were made hot, by 99% of their size on average (10 too high).", "our_tests_of_these_stacks": "In 12 stacks, longer leads with refined k-points moved the resistance by under 4%, but by 9% through graphene. In eight, denser k-points moved the work by under 1%. The structure is far less sure. Nearly tied forms have differed twofold in resistance. In ten such joins a repeat of 1.6 to 2 times the area, with nearly the same amount, changed the resistance by a median 11% and by up to 33%. It changed the work by a median 11% and by up to 43%, except that the weakest join's doubled. Those changes include any misses of the searches. In 12 drawn at random, a search of twice the effort from another seed ended over 0.01 J/m² lower twice and higher twice, by up to 0.09 J/m² (about 4% of a typical work). ", "limits": "A join with foreign atoms is in the lowest form that was found with the conductors' faces free to rearrange, and not as a process would leave it. Leads of one conductor are aligned or twinned, so their clean join has no ordinary grain boundary and little or no resistance, whereas two conductors' has its own. The repeat is too small for wide islands. Semilocal functionals can make an oxide or a halide conduct too well."}, "layers_in_r²SCAN": {"lower NiSi2": {"crystal": "fluorite", "surface_cells": 5, "principal_strains_in_the_plane_percent": [0.0, 0.0], "strain_along_the_normal_percent": 0.0}, "O": {"atoms": {"O": 9}, "atoms_per_nm2": 14.3, "range_of_their_heights_A": 2.53}, "upper NiSi2": {"crystal": "fluorite", "surface_cells": 5, "principal_strains_in_the_plane_percent": [0.0, 0.0], "strain_along_the_normal_percent": 0.0, "least_angle_between_its_closest_rows_and_those_of_the_crystal_below_deg": 0, "orientation": "the lower lead's"}, "the_conductor's_atoms_at_the_join_beyond_two_perfect_faces": 9}, "resistance": {"by_method": {"r²SCAN": {"specific_resistance_fOhm_m2": 8.89, "conductance_per_fOhm_m2": 0.09396, "perfect_crystal's_ballistic_conductance_per_fOhm_m2": 0.571, "percent_of_channels_reflected": 83.5, "change_in_the_resistance_on_every_other_k_point_percent": -3.9}, "PBEsol": {"specific_resistance_fOhm_m2": 7.38, "conductance_per_fOhm_m2": 0.1109, "perfect_crystal's_ballistic_conductance_per_fOhm_m2": 0.611, "percent_of_channels_reflected": 81.9, "change_in_the_resistance_on_every_other_k_point_percent": 0.4}, "LAK": {"specific_resistance_fOhm_m2": 9.62, "conductance_per_fOhm_m2": 0.08743, "perfect_crystal's_ballistic_conductance_per_fOhm_m2": 0.551, "percent_of_channels_reflected": 84.1, "program's_estimate_of_the_k_sum's_error_in_the_conductance_percent": 0.9}}, "range_across_methods_as_percent_of_their_mean": 25.9, "what_it_adds_to_a_via_of_10_by_10_nm_in_r²SCAN_ohm": 88.9}, "adhesion": {"the weakest cut": {"work_of_separation_J_m2": {"r²SCAN": 0.81, "PBEsol": 0.84, "RPBE": 0.32}, "O_atoms_on_each_half": {"lower": 0, "upper": 9}, "outer_layers_of_each_relaxed_half_ending_at_its_face": {"lower": "5 Si / 5 Si / 5 Ni / 5 Si / 1 Ni", "upper": "4 Si / 9 O + 7 Si + 2 Ni (over 3.5 Å)"}, "work_functions_of_the_parted_faces_in_r²SCAN_eV": {"lower half": 4.5, "upper half": 5.08}}}, "other_low_forms": [{"upper_lead's_orientation": "turned by 180° about the normal from the given form's", "r²SCAN_energy_over_the_given_form_J_m2": 0.009, "the_conductor's_atoms_at_the_join_beyond_two_perfect_faces": 6, "r²SCAN_specific_resistance_fOhm_m2": 61.7}, {"r²SCAN_energy_over_the_given_form_J_m2": 0.016, "r²SCAN_specific_resistance_fOhm_m2": 13.0}], "with_copper_for_comparison": {"Cu(111) | about 15 O atoms per nm² | Cu(111)": {"specific_resistance_fOhm_m2": {"r²SCAN": 2.24, "PBEsol": 2.09, "LAK": 2.35}, "work_of_separation_J_m2": {"r²SCAN": 0.81, "PBEsol": 0.86}, "notes": ["On parting, 12 Cu of the leads moved by over 1 Å (up to 3.9), and the work includes whatever that rebuilding gains."]}}, "bonds_and_charges_in_r²SCAN": {"O": {"its_atoms": {"O": {"atoms": 9, "mean_bader_charge_e": -1.69}}, "their_neighbours": {"O-O": {"shortest_A": 2.52}, "O-Si": {"shortest_A": 1.59, "within_2.12_A": {"for_each_atom": 2.1, "mean_A": 1.66}}, "O-Ni": {"shortest_A": 2.85}}, "the_leads'_atoms_within_its_range_of_heights": {"Si": {"atoms": 6, "mean_bader_charge_e": 2.11}, "Ni": {"atoms": 2, "mean_bader_charge_e": -0.52}}, "the_leads'_atoms_that_it_touches_beyond_that_range": {"Si": {"atoms": 5, "mean_bader_charge_e": 1.11}}}, "the leads' deeper relaxed planes": {"lower NiSi2": {"Si": {"atoms": 15, "mean_bader_charge_e": 0.53}, "Ni": {"atoms": 5, "mean_bader_charge_e": -1.01}}, "upper NiSi2": {"Si": {"atoms": 15, "mean_bader_charge_e": 0.55}, "Ni": {"atoms": 5, "mean_bader_charge_e": -1.01}}}, "net_bader_charge_e_per_nm2": {"O": -24.2}}, "notes": ["From the bottom up, the repeat's layers of atoms around the O are 5 Si / 5 Ni / 5 Si + 1 Ni (over 0.6 Å) / 3 O + 1 Ni + 1 Si / 5 Si + 4 O (over 0.9 Å) / 2 O + 1 Ni / 5 Si / 5 Ni + 5 Si (over 0.8 Å), with 0.7, 1.0, 1.5, 1.3, 1.0, 1.6 and 1.1 Å between their mean heights. The plane there that the fewest bonds between the leads' atoms cross has 30% as many as in the lower crystal, counting a bond as fading from 2.4 to 2.68 Å.", "On parting, 3 Si + 2 Ni of the leads moved by over 1 Å (up to 3.1), and the work includes whatever that rebuilding gains."], "structure": {"about": "The relaxed slab. Its first 30 atoms and its next 30 are perfect crystal, which the lower and the upper lead continue.", "cell_A": [[6.5966, 0.0, 0.0], [-3.2983, 9.5214, 0.0], [0.0, 0.0, 42.0]], "atoms_A": [["Si", 2.199, 7.617, 11.164], ["Si", 5.497, 1.904, 11.164], ["Si", -1.099, 5.713, 11.164], ["Si", 2.199, 0.0, 11.164], ["Si", 2.199, 3.809, 11.164], ["Ni", 1.099, 5.713, 10.387], ["Ni", 4.398, 0.0, 10.387], ["Ni", 4.398, 3.809, 10.387], ["Ni", -2.199, 7.617, 10.387], ["Ni", 1.099, 1.904, 10.387], ["Si", 3.298, 5.713, 9.61], ["Si", 0.0, 0.0, 9.61], ["Si", 0.0, 3.809, 9.61], ["Si", 0.0, 7.617, 9.61], ["Si", 3.298, 1.904, 9.61], ["Si", 4.398, 0.0, 8.055], ["Si", 4.398, 3.809, 8.055], ["Si", -2.199, 7.617, 8.055], ["Si", 1.099, 1.904, 8.055], ["Si", 1.099, 5.713, 8.055], ["Ni", 0.0, 7.617, 7.277], ["Ni", 3.298, 1.904, 7.277], ["Ni", 3.298, 5.713, 7.277], ["Ni", 0.0, 0.0, 7.277], ["Ni", 0.0, 3.809, 7.277], ["Si", 2.199, 7.617, 6.5], ["Si", 5.497, 1.904, 6.5], ["Si", -1.099, 5.713, 6.5], ["Si", 2.199, 0.0, 6.5], ["Si", 2.199, 3.809, 6.5], ["Si", 3.968, 4.165, 29.161], ["Si", -2.628, 7.974, 29.161], ["Si", 0.67, 2.261, 29.161], ["Si", 0.67, 6.069, 29.161], ["Si", 3.968, 0.357, 29.161], ["Ni", 1.77, 4.165, 29.939], ["Ni", 1.77, 7.974, 29.939], ["Ni", 5.068, 2.261, 29.939], ["Ni", -1.529, 6.069, 29.939], ["Ni", 1.77, 0.357, 29.939], ["Si", 2.869, 6.069, 30.716], ["Si", 6.167, 0.357, 30.716], ["Si", -0.429, 4.165, 30.716], ["Si", -0.429, 7.974, 30.716], ["Si", 2.869, 2.261, 30.716], ["Si", 5.068, 2.261, 32.271], ["Si", -1.529, 6.069, 32.271], ["Si", 1.77, 0.357, 32.271], ["Si", 1.77, 4.165, 32.271], ["Si", 1.77, 7.974, 32.271], ["Ni", 2.869, 2.261, 33.048], ["Ni", 2.869, 6.069, 33.048], ["Ni", 6.167, 0.357, 33.048], ["Ni", -0.429, 4.165, 33.048], ["Ni", -0.429, 7.974, 33.048], ["Si", 3.968, 4.165, 33.826], ["Si", -2.628, 7.974, 33.826], ["Si", 0.67, 2.261, 33.826], ["Si", 0.67, 6.069, 33.826], ["Si", 3.968, 0.357, 33.826], ["Si", 4.461, 3.759, 17.372], ["Si", -2.197, 7.448, 17.469], ["Si", 1.024, 1.91, 17.46], ["Si", 1.106, 5.765, 17.399], ["Si", 2.123, 8.863, 20.521], ["Ni", 3.305, 1.849, 16.582], ["Ni", 3.289, 5.67, 16.557], ["Ni", -3.248, 9.438, 16.602], ["Ni", 0.06, 3.824, 16.498], ["Ni", -0.028, 7.683, 16.502], ["Si", 5.526, 1.887, 15.892], ["Si", -1.081, 5.716, 15.927], ["Si", 2.205, 0.032, 15.696], ["Si", 2.24, 3.759, 15.906], ["Si", 2.176, 7.604, 15.914], ["Si", 3.3, 5.7, 14.312], ["Si", -3.292, 9.5, 14.327], ["Si", 0.035, 3.814, 14.268], ["Si", 0.003, 7.646, 14.269], ["Si", 3.304, 1.897, 14.305], ["Ni", 2.231, 3.794, 13.458], ["Ni", 2.2, 7.617, 13.491], ["Ni", 5.506, 1.89, 13.511], ["Ni", -1.085, 5.728, 13.498], ["Ni", 2.18, 0.014, 13.419], ["Si", 4.423, 3.813, 12.739], ["Si", -2.206, 7.608, 12.727], ["Si", 1.095, 1.92, 12.717], ["Si", 1.116, 5.703, 12.745], ["Si", 4.401, 0.001, 12.723], ["Si", 1.67, 8.002, 22.969], ["Si", 5.08, 2.301, 22.943], ["Si", -1.559, 6.018, 23.086], ["Si", 1.813, 0.313, 22.854], ["Si", 1.761, 4.157, 23.06], ["Ni", -0.465, 7.95, 23.79], ["Ni", 2.884, 2.212, 23.83], ["Ni", 2.815, 6.099, 23.858], ["Ni", 6.183, 0.354, 23.708], ["Ni", -0.434, 4.157, 23.924], ["Si", 3.982, 0.337, 24.441], ["Si", 3.933, 4.151, 24.42], ["Si", -2.652, 7.988, 24.426], ["Si", 0.678, 2.241, 24.403], ["Si", 0.642, 6.063, 24.479], ["Si", 2.85, 6.083, 26.087], ["Si", 6.169, 0.349, 25.999], ["Si", -0.429, 4.161, 26.129], ["Si", -0.442, 7.975, 26.045], ["Si", 2.866, 2.241, 26.07], ["Ni", 0.655, 6.08, 26.879], ["Ni", 3.982, 0.34, 26.842], ["Ni", 3.948, 4.164, 26.846], ["Ni", -2.629, 7.986, 26.848], ["Ni", 0.667, 2.242, 26.847], ["Si", 1.775, 7.974, 27.604], ["Si", 5.061, 2.253, 27.59], ["Si", -1.546, 6.073, 27.593], ["Si", 1.776, 0.353, 27.598], ["Si", 1.757, 4.16, 27.592], ["O", 2.483, 2.249, 20.379], ["O", 0.437, 3.802, 20.136], ["O", 0.821, 6.428, 18.915], ["Si", 3.838, 6.147, 20.337], ["O", 2.977, 7.455, 20.639], ["O", -1.643, 5.842, 21.45], ["O", 4.774, 3.508, 18.958], ["O", -1.772, 6.68, 19.082], ["Ni", -0.089, 0.66, 19.057], ["Si", -0.731, 2.662, 19.864], ["Si", -0.218, 7.654, 19.332], ["Ni", -1.001, 9.404, 18.011], ["Si", 1.887, 0.707, 20.21], ["Ni", 0.013, 8.677, 21.307], ["Si", 1.926, 3.737, 20.755], ["Si", 4.591, 0.186, 17.687], ["O", 5.12, 2.495, 21.329], ["O", 2.867, 4.895, 20.087]]}, "run_times": ["r²SCAN relaxation of a bulk crystal, in our DFT code (3 atoms): 13 s on 16 vCPUs (Intel Xeon).", "r²SCAN relaxation of the bulk crystals on their common plane lattice, in our DFT code (3 atoms): 7 s on 16 vCPUs (Intel Xeon 6975P-C).", "search for the stack's forms with the learned potentials PET-MAD-XS and PET-MAD, 13 runs (129 to 138 atoms): 1,504 to 4,628 s each on 16 vCPUs (AMD EPYC, Intel Xeon).", "r²SCAN relaxation of the stack, in our DFT code, 13 runs (129 to 138 atoms): 911 to 4,935 s each on 16 vCPUs (Intel Xeon).", "r²SCAN single point of a strained bulk crystal, in our DFT code (3 atoms): 18 s on 16 vCPUs (Intel Xeon).", "r²SCAN single point, in our DFT code, 3 runs (135 to 138 atoms): 58 to 69 s each on one H100.", "search for the weakest cut with the learned potentials PET-MAD-XS and PET-MAD, 2 runs (138 atoms): 656 to 821 s each on 16 vCPUs (AMD EPYC).", "r²SCAN relaxation of one of the parted halves, in our DFT code, 12 runs (60 to 78 atoms): 94 to 308 s each on 16 vCPUs (AMD EPYC, Intel Xeon, Intel Xeon 6975P-C).", "r²SCAN single point, in our DFT code, 2 runs (61 to 77 atoms): 779 to 938 s each on 16 vCPUs (AMD EPYC).", "PBEsol relaxation of a bulk crystal, in our DFT code (3 atoms): 5 s on 16 vCPUs (Intel Xeon 6975P-C).", "PBEsol single point, in our DFT code, 2 runs (61 to 77 atoms): 480 to 2,462 s each on 16 vCPUs (Intel Xeon).", "RPBE relaxation of a bulk crystal, in our DFT code (3 atoms): 7 s on 16 vCPUs (Intel Xeon).", "RPBE single point, in our DFT code, 2 runs (61 to 77 atoms): 295 to 2,835 s each on 16 vCPUs (AMD EPYC, Intel Xeon).", "PBEsol single point, in our DFT code (138 atoms): 35 s on one H100.", "RPBE single point, in our DFT code (138 atoms): 37 s on one H100.", "r²SCAN transmission in our DFT code, 3 runs (225 to 228 atoms): 83 to 87 s each on one H100.", "PBEsol transmission in our DFT code (228 atoms): 77 s on one H100.", "LAK transmission in our DFT code, 2 runs (228 atoms): 96 to 439 s each on one H100."]}